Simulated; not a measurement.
{"formula": "CuMn4O8", "space_group": "C2/m", "property": "magnetic ground state among collinear orders", "method": {"name": "r²SCAN+U (U = 3 eV on Cu and 1.7 eV on Mn)", "program": "dft", "known_error": "On oxides and halides with a U in our tests, it told rightly whether a magnet has a net moment or is an antiferromagnet in 158 of 184, missed measured ordered moments by 0.3 μB on average, and gave an order to 10 of 11 that really have none. Its competing phases and elements may have used any of our builds. Put on one zero, their energies agreed within 0.13 meV per atom in nine of ten, but about one magnetic run in fifty ended in another state."}, "notes": ["The moments are spins alone, and a site's is that within a sphere whose radius is about 0.4 of its atom's shortest bond.", "A label such as Mn1 counts that element's sites, in the structure's order.", "In our tests on ten oxides and oxychlorides of divalent Cu, the gap in r²SCAN with a U missed measured ones by 0.4 eV on average, and was from 1.0 too narrow to 0.4 too wide.", "Where Cu is beyond divalent, the gap and the moments can be false: r²SCAN with a U gave both to LaCuO₃, whose films are paramagnetic metals (Wang et al., arXiv:2504.07369, 2025)."], "caution": "Some of these results are doubtful; see the notes after them.", "values": {"magnetic_order": "ferrimagnetic", "kind_of_order_is_decided_in_this_method": true, "net_moment_μB_per_formula_unit": 13.0, "magnetisation_T": 1.0, "site_moments_μB": {"Cu": -0.65, "Mn1": 3.33, "Mn2": 2.68, "O1": -0.04, "O2": -0.05, "O3": -0.06}, "list_of_orders": [{"order": "the ground state's order (spins opposed in all of the Cu–Mn2 pairs at 2.69 Å, none of the Mn1–Mn1 pairs at 2.83 Å, none at 2.85 Å, all of the Cu–Mn2 pairs at 3.69 Å and none of the Mn2–Mn2 pairs at 5.35 Å)", "energy_meV_per_magnetic_atom": -31}, {"order": "spins opposed in all of the Cu–Mn2 pairs at 2.69 Å, none of the Mn1–Mn1 pairs at 2.83 Å, all at 2.85 Å, half of the Cu–Mn2 pairs at 3.69 Å and none of the Mn2–Mn2 pairs at 5.35 Å", "energy_meV_per_magnetic_atom": -18.3}, {"order": "spins opposed in half of the Cu–Mn2 pairs at 2.69 Å, none of the Mn1–Mn1 pairs at 2.83 Å, none at 2.85 Å, half of the Cu–Mn2 pairs at 3.69 Å and none of the Mn2–Mn2 pairs at 5.35 Å", "energy_meV_per_magnetic_atom": -15.4}, {"order": "parallel spins", "energy_meV_per_magnetic_atom": 0}]}, "structure": {"cell": {"a": 9.996, "b": 5.669, "c": 7.178, "beta": 131.6}, "sites": [["Cu", "2a", 0, 0, 0], ["Mn", "4h", 0, 0.2493, 0.5], ["Mn", "4i", 0.2638, 0, 0.9918], ["O", "4i", 0.1746, 0, 0.6661], ["O", "4i", 0.3319, 0, 0.3167], ["O", "8j", 0.0847, 0.2282, 0.8884]], "relaxed_in": "r²SCAN+U (U = 3 eV on Cu and 1.7 eV on Mn)", "starting_structure": "a calculated one from the Alexandria database"}, "ground_state": {"method": "r²SCAN+U", "program": "dft", "energy_above_hull_meV_per_atom": 48}, "notes_on_the_results": {"notes": ["By their coarse meshes of k-points, the list's energies can be several meV off.", "Another structure of this formula, one from our own calculations in space group Pmn2_1, lies 44 meV per atom below the crystal.", "Spins are opposed in all of the Cu–Mn2 pairs at 2.68 Å and in none of the Mn1–Mn1 pairs at 2.83 Å.", "This is the lowest state found from 34 collinear starts. The list's distances and energies, per Cu or Mn atom, are from rougher runs with fewer k-points, on the structure relaxed from parallel spins. With the two compared states relaxed and with the full k-points, this state lies 35 meV per Cu or Mn atom below parallel spins. The list leaves out further states, from −13.0 up.", "The electrons with a U may settle in several states, and this is the lowest that a search found in this cell."]}}